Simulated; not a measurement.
{"step": "SiH3CH3* → CH3* + SiH3*", "covered_by": "Si*, 14 in the cell, or 14.4 a nm²", "face": "CsCl-type RuSi(110)", "about": "Part of a network of reactions for the thermal atomic layer deposition of RuSi on itself. The slab was cut from the crystal at rev-vdW-DF2's lattice (a = 2.931 Å), and is 6.3 Å thick, with its lowest 50% of atoms held and Ru and Si outermost. In rev-vdW-DF2 it had the lowest surface energy of 8 endings of 5 low-index faces that aren't polar, each in its smallest cell, at chemical potentials midway between those of the film's equilibria with its two neighbouring solids. In rev-vdW-DF2's tests of this slab with Cl, CO and an adatom, a finer k-mesh than the energies' moved an energy of adsorption by up to 0.03 eV (1.5%), a wider cell (where the site was the same) by 0.02 eV (1.1%), and more held layers by 0.04 eV (2.2%), where the percentages are of those energies' mean size. The film is taken to be this form of the crystal, though it may grow in another, or be amorphous.", "method": "Plane-wave PAW DFT in our DFT code. rev-vdW-DF2 made the structures and vibrations, from starts that learned potentials proposed, and r²SCAN+rVV10, optB88-vdW and RPBE are single points on those structures. optB88-vdW is close kin to rev-vdW-DF2, so their agreement shows little. RPBE has no dispersion, so it binds large fragments too weakly, to the slab and to each other. A star marks what is adsorbed. Energies are electronic, with no zero-point energy unless they say so. PET-MAD ran with D3 dispersion. The slab is Ru32Si32, with its lowest 32 atoms held, in a cell of 0.97 nm² by 27.5 Å, with a dipole correction. Its k-mesh is 2×2 shifted for structures and 3×3 for energies, which are extrapolated from a Gaussian smearing of 0.2 eV. Each energy had a search for lower electronic states. rev-vdW-DF2's also tested for a magnet, and the other methods have spin only where it found one. In a bond or a structure the slab's atoms are marked (s) and the layer's (l), and z is from the slab's highest atom under the layer alone. Atoms count as bonded within 1.22 times the sum of their covalent radii plus 0.1 Å, and hollows of different stacking aren't told apart. Wavenumbers are with the slab held still, so by the reduced mass the stretch of a bond to one of its atoms is too low, by up to about half where that atom is much the lighter. The layer is held still too, so the stretch of a heavy atom's bond to one of its light atoms can be several times too low. The layer serves as the surface. Its atoms stay near their places in the lowest arrangement found in which all touch the slab, and none of the slab's moves by over about 1.8 Å. Each energy is taken against that layer alone. Whatever the equation names is added to the whole layer. Whether such a layer would form, or last at a process's temperature, isn't tested here. Each reactant and product is at its lowest found, in a cell of its own with the whole layer. But SiH3CH3* was sought by landing the free molecule, so a lower form may lie behind a barrier. A path may pass through such a form, and the values still count from the given one.", "the_layer_alone_in_rev-vdW-DF2": {"copies_by_their_bonds": {"Si to 1 Ru and 1 Si": 10, "Si to 2 Ru and 1 Si": 4}, "contacts_of_bonding_length_between_copies": {"Si–Si": 22}}, "search": "The learned potential PET-MAD began 18 scans and 40 guesses with the bonds half made, and refined the lowest. DFT tried 3 of its lowest paths, and a lower one may exist. Moves between sites are taken to be faster than the step.", "known_errors": ["Against 15 barriers of small molecules on Ru, Rh, Ir and NiAl, derived from measurements (three are those of functionals that match molecular beams, one of them RPBE), the mean absolute error was 0.41 eV (46% of the mean size) in rev-vdW-DF2, 0.50 (55%) in r²SCAN+rVV10, 0.35 (39%) in optB88-vdW and 0.16 (18%) in RPBE. On average rev-vdW-DF2 put the 7 from the gas 0.56 eV (77%) too low, the 5 splittings on the surface 0.29 eV (31%) too low and the 3 recombinations 0.28 eV (22%) too high. In rev-vdW-DF2, 29 differences between them of over 0.2 eV (0.87 on average) were 58% off, and 86% had the right sign. So rev-vdW-DF2 missed our pass mark (0.2 eV and 25%, with differences under 50% off and 85% right in sign). RPBE met it. Trends between faces are barely tested. No measured case had a halogen, a precursor or a large ligand, or was on Mo or a silicide.", "That check is of clean faces. Among spectators only two values were checked, water's binding among O on Ru and CO's barrier to burning among O on Rh (with 0.44 of a layer, against the measured 0.5), and the mean absolute error was 0.18 eV (20% of the mean size) in rev-vdW-DF2, 0.33 (37%) in r²SCAN+rVV10, 0.18 (21%) in optB88-vdW and 0.27 (30%) in RPBE. These are too few for a pass.", "A lower arrangement may exist. A fragment that is no step's reactant has seldom had such a start.", "Of 161 random states and tops on covered faces, a search twice as long from another seed found one lower by over 0.1 eV for 29 (18%), by 1.12 eV at most, and only a higher one for 25. It found one for 1 of the 2 that had none.", "In 14 random cases with no spin in the narrower cells, VASP's r²SCAN+rVV10 gave the saddles' heights over their two ends within 0.008 eV of this program's on average (1.0% of their mean size), and 0.04 eV at worst."], "outcome": "The top is a saddle that was converged on DFT's forces, with a negative curvature along its mode. DFT relaxations from its two sides gave the structures before and after it. Those could stop at 0.05 eV/Å, so either may be a shelf and no true minimum.", "top_above_the_reactants_eV": {"covered": {"rev-vdW-DF2": 2.0, "r²SCAN+rVV10": 2.11, "optB88-vdW": 2.08, "RPBE": 2.22, "range": "0.22 eV, 10% of their mean size (0.11 eV without RPBE)"}, "clean": {"rev-vdW-DF2": 1.39, "r²SCAN+rVV10": 1.45, "optB88-vdW": 1.36, "RPBE": 1.49}}, "top_above_the_free_molecule_eV": {"covered": {"rev-vdW-DF2": 1.69, "r²SCAN+rVV10": 1.81, "optB88-vdW": 1.71, "RPBE": 2.35, "range": "0.66 eV, 35% of their mean size (0.12 eV without RPBE)", "signs": "agree"}, "clean": {"rev-vdW-DF2": -0.26, "r²SCAN+rVV10": -0.41, "optB88-vdW": -0.11, "RPBE": 0.6}}, "top_above_the_products_eV": {"covered": {"rev-vdW-DF2": 2.45, "r²SCAN+rVV10": 2.5, "optB88-vdW": 2.62, "RPBE": 2.71, "range": "0.26 eV, 10% of their mean size (0.17 eV without RPBE)"}, "clean": {"rev-vdW-DF2": 0.7, "r²SCAN+rVV10": 0.64, "optB88-vdW": 0.72, "RPBE": 0.71}}, "reaction_energy_eV": {"covered": {"rev-vdW-DF2": -0.45, "r²SCAN+rVV10": -0.39, "optB88-vdW": -0.54, "RPBE": -0.49, "range": "0.15 eV, 32% of their mean size (0.15 eV without RPBE)", "signs": "agree"}, "clean": {"rev-vdW-DF2": 0.69, "r²SCAN+rVV10": 0.81, "optB88-vdW": 0.63, "RPBE": 0.78}}, "rise_of_the_top_from_the_clean_face_eV": {"rev-vdW-DF2": 1.95, "r²SCAN+rVV10": 2.22, "optB88-vdW": 1.82, "RPBE": 1.75, "range": "0.47 eV, 24% of their mean size (0.40 eV without RPBE)", "signs": "agree"}, "rates": {"about": "By transition-state theory, at kT/h over the highest in free energy of the top and the two sides, with no tunnelling, diffusion or count of equivalent paths. Where two fragments meet, a constant is per site, and is to be multiplied by both coverages. The adsorbate's atoms vibrate harmonically on a rigid slab, with imaginary modes and those under 50 cm⁻¹ raised to that, which understates the entropy of what is loosely bound. They leave out the layer's own vibrations and the entropy of its arrangements.", "°C": [200, 300, 400], "forward": {"rev-vdW-DF2_zero_point_change_to_the_top_eV": -0.05, "rev-vdW-DF2_prefactor_over_the_top_at_300_°C_per_s": "2.1e+11", "log10_rate_constant_per_s": {"rev-vdW-DF2": [-9.5, -5.8, -3.3], "r²SCAN+rVV10": [-10.7, -6.8, -4.1], "optB88-vdW": [-10.3, -6.6, -3.9], "RPBE": [-11.8, -7.8, -4.9], "range": [2.3, 2.0, 1.6], "range_without_RPBE": [1.2, 1.0, 0.8]}}, "backward": {"rev-vdW-DF2_zero_point_change_to_the_top_eV": -0.03, "rev-vdW-DF2_prefactor_over_the_top_at_300_°C_per_s": "1.2e+12", "log10_rate_constant_per_s": {"rev-vdW-DF2": [-13.7, -9.2, -6.1], "r²SCAN+rVV10": [-14.3, -9.7, -6.5], "optB88-vdW": [-15.6, -10.8, -7.4], "RPBE": [-16.5, -11.5, -8.0], "range": [2.8, 2.3, 1.9], "range_without_RPBE": [1.9, 1.6, 1.3]}}, "from_the_gas": {"about": "Of an ideal gas that is trapped at every collision, and then either leaves or takes this step, on 15 sites a nm².", "collisions_per_site_and_s_at_10_Pa": [12000.0, 11000.0, 10000.0], "log10_chance_per_collision": {"rev-vdW-DF2": [-21.5, -18.2, -15.9], "r²SCAN+rVV10": [-22.7, -19.2, -16.7], "optB88-vdW": [-21.6, -18.3, -16.0], "RPBE": [-28.4, -24.0, -20.8], "range": [6.9, 5.8, 4.9], "range_without_RPBE": [1.2, 1.0, 0.8]}}}, "in_rev-vdW-DF2": {"apart": {"SiH3CH3*": "no bond to the slab", "CH3*": "C to 1 Si", "SiH3*": "Si to 1 Si"}, "along_the_path": {"before": {"eV_against_the_top_on_the_structures_mesh": -1.96, "parting_C1–Si5_Å": 1.88, "bonded": "no bond to the slab"}, "top": {"eV_against_the_top_on_the_structures_mesh": 0.0, "parting_C1–Si5_Å": 2.25, "bonded": "C to 1 Si; Si to 1 Si"}, "after": {"eV_against_the_top_on_the_structures_mesh": -2.04, "parting_C1–Si5_Å": 3.75, "bonded": "C to 1 Si; Si to 1 Si"}}, "at_the_top": {"bonds_to_the_slab_Å": {"C1–Si(l)": [2.28], "Si5–Si(l)": [2.62]}, "own_bonds_Å": {"C1–H2": 1.1, "C1–H3": 1.1, "C1–H4": 1.1, "C1–Si5": 2.25, "Si5–H6": 1.5, "Si5–H7": 1.53, "Si5–H8": 1.5}, "bader_charge_e": -0.24, "bader_charges_e": {"C1": -0.56, "H2": 0.04, "H3": 0.03, "H4": 0.03, "Si5": 2.14, "H6": -0.64, "H7": -0.63, "H8": -0.65}, "work_function_eV": {"the_layer_alone": 4.31, "with_it": 4.17}, "wavenumbers_cm-1": "297i 61 85 107 153 184 287 328 537 632 675 740 824 906 1015 1163 1367 1394 1780 2085 2130 2930 3000 3054", "structure_Å": "C1 0.00 0.00 4.87; H2 -0.10 -0.45 5.88; H3 -1.02 0.28 4.58; H4 0.65 0.88 4.94; Si5 1.31 -1.83 4.74; H6 2.16 -1.01 5.67; H7 2.37 -2.80 4.21; H8 0.34 -2.69 5.47; Si(l) 0.34 -0.52 2.69"}}, "notes": ["SiH3CH3* is bound differently on the clean face (Si to 2 Ru; H to 1 Ru (×2)), so the two faces' values are of unlike states.", "SiH3CH3* is taken as it lands from the gas, with no full bond from its Si to the slab. A form with one may be much lower, and may be the one in which it lands on another face.", "In RPBE the reactant lies above the free molecule at this structure, so barriers and rates from that state mean little there."], "doubts": ["Some of these results are doubtful; see the notes after them."], "notes_on_the_results": {"doubts": ["On PET-MAD 20 of 40 starts of SiH3CH3* on the clean face broke up, so it may split as it lands. Its state is only the lowest that stayed whole.", "CH3* moves an atom of the slab or the layer by 0.96 Å, so it doesn't simply lie on the face as that was cut.", "SiH3* moves distant atoms of the slab or the layer by up to 1.03 Å, so its energy may include a change of the face itself."]}, "run_times": ["a search for a fragment's layers with the learned potential PET-MAD (84 atoms): 1,604 s on 16 vCPUs (AMD EPYC).", "anneals by molecular dynamics, and relaxations with a learned potential, and not DFT (78 atoms): 102 s on one shared H100.", "relaxations with a learned potential, and not DFT (78 atoms): 2 s on one shared H100.", "rev-vdW-DF2 relaxation of a slab in our DFT code, 5 runs (78 atoms): 53 to 93 s each on 16 vCPUs (AMD EPYC, Intel Xeon).", "rev-vdW-DF2 single point on a slab in our DFT code, with a search for lower electronic states, 4 runs (78 to 86 atoms): 35 to 316 s each on 16 vCPUs (AMD EPYC, Intel Xeon).", "a search for a fragment's poses with the learned potential PET-MAD (86 atoms): 177 s on 16 vCPUs (Intel Xeon).", "a search for a step's saddles with the learned potential PET-MAD (86 atoms): 1,295 s on 16 vCPUs (Intel Xeon).", "rev-vdW-DF2 search for a saddle and its ends in our DFT code, with the learned potential PET-MAD choosing the steps (86 atoms): 1,345 s on 16 vCPUs (AMD EPYC).", "r²SCAN+rVV10 single point on a slab in our DFT code, with a search for lower electronic states, 2 runs (78 to 86 atoms): 115 to 134 s each on 16 vCPUs (AMD EPYC, Intel Xeon).", "optB88-vdW single point on a slab in our DFT code, with a search for lower electronic states, 2 runs (78 to 86 atoms): 30 to 78 s each on 16 vCPUs (AMD EPYC, Intel Xeon).", "RPBE single point on a slab in our DFT code, with a search for lower electronic states, 2 runs (78 to 86 atoms): 29 to 48 s each on 16 vCPUs (AMD EPYC, Intel Xeon).", "rev-vdW-DF2 force constants of an adsorbate by finite differences in our DFT code, 2 runs (86 atoms): 383 to 924 s each on 16 vCPUs (Intel Xeon)."]}